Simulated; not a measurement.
{"formula": "TiMo2S4", "space_group": "C2/m", "property": "altermagnetism and spin splitting", "method": {"name": "r²SCAN", "program": "dft", "known_error": "Its classing of a given order agreed with a second analysis for all 137 antiferromagnets in our tests, so it is as sure as the calculated order and structure."}, "notes": ["The remaining notes are on the crystal's structure and ground state.", "Without a U, r²SCAN can turn an insulating sulfide or selenide with moments into a metal, as r²SCAN did GaV₄S₈ in our tests, though most such metals had no gap in HSE06 either.", "r²SCAN can give a metal moments that are too large, or that the real one lacks, and can choose the wrong order."], "caution": "The crystal's structure or ground state is in some doubt; see the notes after the results.", "values": {"is_altermagnet": false, "largest_spin_moment_within_a_sphere_μB": 0.94}, "structure": {"cell": {"a": 13.149, "b": 3.255, "c": 5.978, "beta": 113.11}, "sites": [["Ti", "2a", 0, 0, 0], ["Mo", "4i", 0.2587, 0, 0.3145], ["S", "4i", 0.1113, 0, 0.447], ["S", "4i", 0.3601, 0, 0.0205]], "relaxed_in": "r²SCAN", "starting_structure": "a calculated one from the Materials Project"}, "ground_state": {"method": "r²SCAN", "program": "dft", "energy_above_hull_meV_per_atom": 58, "magnetic_order": "antiferromagnetic"}, "notes_on_the_results": {"notes": ["In the calculated order, spins are opposed in all of the Ti–Ti pairs at 3.26 Å. The real crystal's pattern can be another.", "It isn't an altermagnet, since a translation takes one spin's atoms to the other's, which makes the two spins' bands the same at every k-point. None of the orders that were searched is one.", "The remaining notes are on the crystal's structure and ground state.", "Learned potentials relaxed some other structures of this formula and put them higher, and DFT didn't calculate them, so one may still be lower."]}}